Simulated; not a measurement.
{"guest": "Mo", "face": "NiSi(010)", "about": "Mo in place of Ni, from the face inwards. That bears on whether it gathers at the face of a growing film of NiSi, or is buried in it. The face was cut from the crystal with a = 5.16, b = 3.36, c = 5.60 Å, with Ni and Si outermost.", "method": "Plane-wave PAW DFT in VASP 6.6.1, with its usual datasets at 450 eV. rev-vdW-DF2 made the structures, from the proposals of the learned potential PET-MAD. RPBE, BEEF-vdW and r²SCAN+rVV10 are single points on those, with all lengths scaled to each one's own lattice. The face is an ideal one, in a small cell with no other defect, and energies are electronic unless they say otherwise. The slab is Ni28Si28, 10.0 Å thick with its lowest 16 atoms held, in a cell of 0.58 nm² by 23.6 Å. Its k-mesh is 3×3 for structures and 5×5 for energies, which are extrapolated from a Gaussian smearing of 0.2 eV, and have a dipole correction. The slab's runs have no spin, and each state was tested for a magnet from one start in rev-vdW-DF2. Against rev-vdW-DF2's, lengths are +1.0% in RPBE, +0.5% in BEEF-vdW, -0.8% in r²SCAN+rVV10. The guest is counted from solid Mo, and the atom that it replaces from ferromagnetic solid Ni, which needn't be in equilibrium with this compound.", "search": "One Ni atom was replaced in each of 4 of its planes. At each site, PET-MAD relaxed 32 starts up to 1.5 Å off the site, and DFT the lowest one or two that stayed within 2.4 Å of it and left the other atoms on theirs. Any structure in which whole planes of the film had slid was set aside, even if lower, since these values are for the unfaulted film. The guest may be lower between the atoms, on top of the face, or where a neighbour has filled the site, none of which is sought here, and nor is any barrier.", "known_errors": ["Our check against measurements, mostly quoted ones, had only lone atoms in pure metals, with no halogen and only two on a lattice site. It added the interstitials' zero-point energies. For the deepest H's energy against the enthalpy of solution in the bulk, in 14 cases (H), rev-vdW-DF2 was off by a mean 0.11 eV (24% of their mean size), and by 21% in the changes between them, which met our mark. The first figure is 42% in RPBE, 52% in BEEF-vdW and 23% in r²SCAN+rVV10. For the face's state against the deepest, beside the enthalpy of segregation, in 15 cases (C, S, Si and H), rev-vdW-DF2 was off by a mean 0.29 eV (23% of their mean size), and by 56% in the changes between them, which missed our mark. The first figure is 25% in RPBE, 25% in BEEF-vdW and 30% in r²SCAN+rVV10. Those on a lattice site were off by 0.70 eV (50%) and 0.75 eV (79%), against measurements that we had marked beforehand as weak.", "In random samples, the differences between a case's states and tops moved by a mean 0.01 eV (1% of their mean size) and at most 0.10 eV, in 174 cases, with two more k-points each way in rev-vdW-DF2. Lone atoms' formation energies then moved by a mean 0.01 eV (1% of their mean size) and at most 0.14 eV, in 171 cases. The Bader charges' grid wasn't tested.", "Our DFT code, a second code with its own datasets, differed on the energies between states and tops by a mean 0.02 eV (1% of their mean size) and at most 0.14 eV, in 122 cases, and in r²SCAN+rVV10 by a mean 0.02 eV (1% of their mean size) and at most 0.15 eV, in 122 cases. It didn't repeat the formation energies.", "On lattice sites, a larger slab moved those differences in rev-vdW-DF2 by a mean 0.11 eV (13% of their mean size) and at most 0.53 eV, in 18 cases, and the formation energies by a mean 0.09 eV (5% of their mean size) and at most 0.59 eV, in 20 cases.", "Between the atoms, a larger slab moved those differences in rev-vdW-DF2 by a mean 0.08 eV (4% of their mean size) and at most 0.37 eV, in 9 cases, and the formation energies by a mean 0.05 eV (4% of their mean size) and at most 0.20 eV, in 9 cases.", "With three times the starts, on the same potential, 1 of 119 states and 1 of 15 tops were new or over 0.05 eV lower."], "sites": [{"site_under_the_outermost_atoms_Å": 0.1, "the_guest_lies": "in the site", "formation_energy_eV": {"rev-vdW-DF2": 1.39, "RPBE": 1.29, "BEEF-vdW": 1.29, "r²SCAN+rVV10": 1.29, "range": "0.10 eV, 8% of their mean size", "signs": "agree"}, "energy_over_that_at_5.0_Å_eV": {"rev-vdW-DF2": -0.31, "RPBE": -0.26, "BEEF-vdW": -0.28, "r²SCAN+rVV10": -0.53, "range": "0.27 eV, 78% of their mean size", "signs": "agree"}, "in_rev-vdW-DF2": {"move_off_the_site_Å": 0.51, "height_over_the_clean_face's_outermost_atoms_Å": 0.28, "nearest_neighbours_Å": {"Si": [2.38, 2.44, 2.48, 2.55], "Ni": [2.73, 2.74]}, "bader_charge_e": 0.18, "largest_move_of_a_film_atom_Å": 0.26, "it_and_its_neighbours_Å": "Mo 0.00 0.00 0.28; Si 0.44 2.33 0.03; Si -1.17 -0.86 -1.68; Si 1.30 -2.10 0.03; Si 1.83 -0.16 -1.49; Ni -1.14 1.43 -1.76; Ni -0.93 -2.54 -0.11"}}, {"site_under_the_outermost_atoms_Å": 1.6, "the_guest_lies": "in the site", "formation_energy_eV": {"rev-vdW-DF2": 1.17, "RPBE": 1.04, "BEEF-vdW": 1.0, "r²SCAN+rVV10": 1.16, "range": "0.17 eV, 16% of their mean size", "signs": "agree"}, "energy_over_that_at_5.0_Å_eV": {"rev-vdW-DF2": -0.53, "RPBE": -0.51, "BEEF-vdW": -0.56, "r²SCAN+rVV10": -0.65, "range": "0.14 eV, 25% of their mean size", "signs": "agree"}, "in_rev-vdW-DF2": {"move_off_the_site_Å": 0.49, "height_over_the_clean_face's_outermost_atoms_Å": -1.22, "nearest_neighbours_Å": {"Si": [2.43, 2.45, 2.55, 2.57, 2.57, 2.63], "Ni": [2.61, 2.7, 2.89, 2.92]}, "bader_charge_e": 0.2, "largest_move_of_a_film_atom_Å": 0.71, "it_and_its_neighbours_Å": "Mo 0.00 0.00 -1.22; Si -2.37 -0.39 -1.60; Si 0.43 -2.03 0.08; Si 0.68 1.28 -3.32; Si 1.21 1.60 0.38; Si 2.26 -1.17 -1.58; Ni -1.90 1.20 0.10; Si 0.27 -1.75 -3.17; Ni 2.37 1.19 -1.70; Ni -1.59 1.12 -3.35; Ni -1.27 -2.61 -1.53"}}, {"site_under_the_outermost_atoms_Å": 3.3, "the_guest_lies": "in the site", "formation_energy_eV": {"rev-vdW-DF2": 1.55, "RPBE": 1.41, "BEEF-vdW": 1.43, "r²SCAN+rVV10": 1.65, "range": "0.24 eV, 16% of their mean size", "signs": "agree"}, "energy_over_that_at_5.0_Å_eV": {"rev-vdW-DF2": -0.15, "RPBE": -0.14, "BEEF-vdW": -0.14, "r²SCAN+rVV10": -0.17, "range": "0.03 eV, 20% of their mean size", "signs": "agree"}, "in_rev-vdW-DF2": {"move_off_the_site_Å": 0.21, "height_over_the_clean_face's_outermost_atoms_Å": -3.24, "nearest_neighbours_Å": {"Si": [2.37, 2.45, 2.46, 2.47, 2.48, 2.51], "Ni": [2.7, 2.71, 2.73, 2.85]}, "bader_charge_e": 0.06, "largest_move_of_a_film_atom_Å": 0.22, "it_and_its_neighbours_Å": "Mo 0.00 0.00 -3.24; Si 2.34 0.37 -3.25; Si -0.78 -1.48 -5.04; Si -0.81 -1.49 -1.46; Si -0.36 1.84 -1.63; Si -0.38 1.78 -4.92; Si -2.30 1.02 -3.25; Ni 1.57 -1.22 -5.05; Ni 1.60 -1.28 -1.47; Ni -2.38 -1.33 -3.29; Ni 1.23 2.57 -3.30"}}, {"site_under_the_outermost_atoms_Å": 5.0, "the_guest_lies": "in the site", "formation_energy_eV": {"rev-vdW-DF2": 1.7, "RPBE": 1.55, "BEEF-vdW": 1.57, "r²SCAN+rVV10": 1.81, "range": "0.26 eV, 16% of their mean size", "signs": "agree"}, "in_rev-vdW-DF2": {"move_off_the_site_Å": 0.18, "height_over_the_clean_face's_outermost_atoms_Å": -4.9, "nearest_neighbours_Å": {"Si": [2.37, 2.46, 2.46, 2.46, 2.48, 2.49], "Ni": [2.68, 2.69, 2.71, 2.84]}, "bader_charge_e": 0.04, "largest_move_of_a_film_atom_Å": 0.21, "it_and_its_neighbours_Å": "Mo 0.00 0.00 -4.90; Si -2.34 -0.38 -4.93; Si 0.77 1.51 -3.13; Si 0.74 1.48 -6.72; Si 0.34 -1.81 -3.27; Si 2.26 -1.02 -4.94; Si 0.33 -1.76 -6.63; Ni -1.61 1.26 -3.16; Ni -1.60 1.23 -6.69; Ni 2.35 1.35 -4.93; Ni -1.25 -2.55 -4.94"}}], "run_times": ["rev-vdW-DF2 single points on a crystal at several volumes in VASP, 3 runs (1 to 8 atoms): 353 to 1,259 s each on 16 vCPUs (AMD EPYC).", "RPBE single points on a crystal at several volumes in VASP, 3 runs (1 to 8 atoms): 25 to 200 s each on 16 vCPUs (AMD EPYC).", "BEEF-vdW single points on a crystal at several volumes in VASP, 3 runs (1 to 8 atoms): 380 to 592 s each on 16 vCPUs (AMD EPYC).", "r²SCAN+rVV10 single points on a crystal at several volumes in VASP, 3 runs (1 to 8 atoms): 94 to 719 s each on 16 vCPUs (AMD EPYC).", "a search with the learned potential PET-MAD, 5 runs (56 atoms): 46 to 64 s each on 16 vCPUs (AMD EPYC).", "rev-vdW-DF2 relaxation of a slab in VASP, with the learned potential PET-MAD choosing the steps, 7 runs (56 atoms): 355 to 1,338 s each on 16 vCPUs (AMD EPYC, Intel Xeon).", "rev-vdW-DF2 single point on a slab in VASP, with Bader's charges by critic2, 5 runs (56 atoms): 322 to 840 s each on 16 vCPUs (AMD EPYC, Intel Xeon).", "RPBE, BEEF-vdW and r²SCAN+rVV10 single points on a slab in VASP, 5 runs (56 atoms): 1,803 to 2,924 s each on 16 vCPUs (AMD EPYC, Intel Xeon).", "rev-vdW-DF2 test for spin in VASP, 5 runs (56 atoms): 1,442 to 4,797 s each on 16 vCPUs (AMD EPYC, Intel Xeon)."]}